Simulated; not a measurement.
{"formula": "Y3InSe6", "space_group": "Cmc2_1", "property": "band gap", "method": {"name": "HSE06, without phonons or spin–orbit coupling, but for the values that name the coupling", "program": "dft", "known_error": "In our tests on 150 semiconductors to which it gave 1 to 4 eV, HSE06 missed the measured gap by 0.3 eV on average, and was up to about 1 eV too narrow in ionic ones."}, "notes": ["HSE06's band edges were sought on its k-mesh, at points where the ground state's bands lie at or near their edges, and where its own levels pointed to a narrower gap. So a place that symmetry doesn't fix is usually taken from those bands, and is only rough.", "Coordinates of k are in the reciprocal axes of the conventional cell."], "caution": "The crystal's structure or ground state is in some doubt; see the notes after the results.", "structure": {"cell": {"a": 11.173, "b": 13.891, "c": 6.84}, "sites": [["Y", "4a", 0, 0.0941, 0], ["Y", "8b", 0.1849, 0.4024, 0.0973], ["In", "4a", 0, 0.2962, 0.6238], ["Se", "4a", 0, 0.2788, 0.2528], ["Se", "4a", 0, 0.4662, 0.7928], ["Se", "8b", 0.1632, 0.0355, 0.2962], ["Se", "8b", 0.1743, 0.2271, 0.8297]], "relaxed_in": "r²SCAN+rVV10", "starting_structure": "a calculated one from the Alexandria database"}, "values": {"band_gap_eV": 2.31, "gap_type": "indirect", "valence_top_at": "zone-boundary point k = (0, 1, 0)", "conduction_bottom_at": "near k = (0.11, 0, 0.38)", "least_direct_gap_eV": 2.49, "least_direct_gap_at": "zone-boundary point k = (0, 1, 0)", "band_gap_with_spin_orbit_eV": 2.29}, "ground_state": {"method": "r²SCAN+rVV10", "program": "dft", "energy_above_hull_meV_per_atom": 16, "band_gap_eV": 1.81, "magnetic_order": "none"}, "notes_on_the_results": {"notes": ["The gap with spin–orbit coupling is HSE06's, less the 0.02 eV that the coupling takes from the gap in r²SCAN on this structure.", "The remaining notes are on the crystal's structure and ground state.", "Another structure of this formula, one built by analogy with a form of Gd₃InSe₆, in space group Pnnm, lies 15 meV per atom below the crystal."]}, "run_times": {"this_property": ["HSE06 single point with band energies (20 atoms, 16 k-points, bands at 3 k-points): 66 s on 16 vCPUs (AMD EPYC).", "r²SCAN single point (20 atoms, 16 k-points): 13 s on 4 vCPUs (AMD EPYC).", "r²SCAN single point (20 atoms, 90 k-points): 18 s on 16 vCPUs (AMD EPYC).", "r²SCAN single point with band energies, 3 runs (20 atoms, 16 k-points): from 15 s (bands at 22 k-points) to 27 s (bands at 48 k-points) on 16 vCPUs (AMD EPYC), summing to 58 s.", "r²SCAN+SOC single point with band energies (20 atoms, 16 k-points, with a search for the band edges over many further k-points): 2.3 min on 16 vCPUs (AMD EPYC).", "Together these used 76 vCPU-minutes.", "Of these, the runs added for a study of the band edges with spin–orbit coupling (methods run: r²SCAN, r²SCAN+SOC) used 58 vCPU-minutes.", "A calculation may also rest on runs that weren't added for it."]}}